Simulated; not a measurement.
{"formula": "Ti3VIr2", "space_group": "Pmmm", "property": "relaxed structure and formation energy", "method": {"name": "r²SCAN", "program": "dft", "known_error": "On magnetic metals in our tests, it missed measured formation enthalpies by 0.08 eV per atom and volumes by 2% on average. Its competing phases and elements may have used any of our builds. Put on one zero, their energies agreed within 0.13 meV per atom in nine of ten, but about one magnetic run in fifty ended in another state."}, "notes": ["A learned potential took the relaxation's first steps, and DFT finished it. No distortion of lower symmetry was looked for, except any that an order of spins or orbitals brings, so the crystal may be unstable against one.", "The values with spin–orbit coupling rest on a further run, with no atom moved and the spins started along c. All the others leave it out.", "The hull is built from a list of measured and predicted phases of these elements, in the same method. Most of those were relaxed by a learned potential and then loosely by DFT, which in a few left the potential's cell as it was.", "In our tests the cohesive energies of 22 transition metals missed by 0.4 eV per atom on average, and a compound carries its elements' errors in proportion.", "The states at the Fermi level are averaged over about 0.1 eV.", "A label such as Ti1 counts that element's sites, in the structure's order.", "The formation energy is relative to ω-Ti (lower in r²SCAN than its usual form), bcc V and fcc Ir.", "A non-collinear magnetic order, of which none was calculated, may be lower.", "r²SCAN can give a metal moments that are too large, or that the real one lacks, and can choose the wrong order."], "caution": "Some of these results are doubtful; see the notes after them.", "values": {"formation_energy_eV_per_atom": -0.698, "energy_above_hull_meV_per_atom": 101, "cohesive_energy_eV_per_atom": 6.19, "band_gap_eV": 0.0, "states_at_fermi_level_per_eV_per_atom": 0.63, "unenhanced_sommerfeld_coefficient_mJ_per_K2_per_mol_of_atoms": 1.49, "density_g_per_cm3": 10.72, "volume_Å3_per_atom": 14.95, "magnetic_order": "antiferromagnetic", "kind_of_order_is_decided_in_this_method": true, "net_moment_μB_per_formula_unit": 0.0, "formation_energy_with_spin_orbit_eV_per_atom": -0.694, "band_gap_with_spin_orbit_eV": 0.0, "states_at_fermi_level_with_spin_orbit_per_eV_per_atom": 0.63, "dimensions_of_bonding": 3, "is_polar": false, "nearest_neighbours_Å": {"Ti–Ir": 2.67, "Ti–V": 2.69}, "neighbours": {"Ti1": "8 Ir at 2.67 Å and 6 Ti (2 at 3.00, 2 at 3.09 and 2 at 3.23 Å)", "Ti2": "4 V at 2.69 Å, 4 Ir at 2.71 Å and 6 Ti at 3.00 to 3.23 Å", "V": "8 Ti at 2.69 Å, 4 V (2 at 3.00 and 2 at 3.23 Å) and 2 Ir at 3.12 Å", "Ir": "8 Ti (4 at 2.67 and 4 at 2.71 Å), 3 Ir (2 at 3.00 and 1 at 3.02 Å) and 1 V at 3.12 Å"}, "lowest_mixture_of_other_formulas": [{"formula": "Ti4VIr3", "space_group": "I4/mmm", "share_of_atoms": 0.667, "formation_energy_eV_per_atom": -0.834, "structure_is_by_analogy": true}, {"formula": "Ti2VIr", "space_group": "Fm-3m", "share_of_atoms": 0.333, "formation_energy_eV_per_atom": -0.667, "structure_is_from": "the Materials Project"}], "energy_above_that_mixture_meV_per_atom": 80}, "structure": {"cell": {"a": 2.998, "b": 3.229, "c": 9.261}, "sites": [["Ti", "1a", 0, 0, 0], ["Ti", "2q", 0, 0, 0.3337], ["V", "1h", 0.5, 0.5, 0.5], ["Ir", "2t", 0.5, 0.5, 0.1632]], "relaxed_in": "r²SCAN", "before_relaxation": {"source": "a calculated one from the Alexandria database", "space_group": "P4/mmm", "cell": {"a": 3.092, "c": 9.404}, "sites": [["Ti", "1a", 0, 0, 0], ["Ti", "2g", 0, 0, 0.3378], ["V", "1d", 0.5, 0.5, 0.5], ["Ir", "2h", 0.5, 0.5, 0.1645]]}}, "notes_on_the_results": {"notes": ["The crystal's relaxation began in space group P4/mmm with 6 atoms in the primitive cell, and didn't keep that symmetry.", "The crystal lies 101 meV per atom above another structure of this formula, one built by analogy with a form of Ti₃NbAl₂, in space group P-3m1. That structure has a formation energy of −0.799 eV per atom and 14.8 Å³ per atom, and is listed with 6 atoms in its primitive cell. On its own mesh of k-points, that structure's gap is zero in r²SCAN.", "Against the structure on which the magnetic orders were first compared, the lowest one's relaxation strains the crystal by up to 4.7%."]}, "run_times": {"relaxation_and_ground_state": ["The learned potential PET-OMat, first guess at the structure, which DFT may not use (6 atoms): 8 s on 4 vCPUs (Intel Xeon).", "r²SCAN single point, 14 runs: from 10 s (6 atoms, 384 k-points, light settings) to 65 s (12 atoms, 192 k-points, spin-polarised, light settings) on 4 vCPUs (Intel Xeon), summing to 8.0 min.", "r²SCAN single point, 8 runs (spin-polarised): from 15 s (24 atoms, 96 k-points, light settings) to 1.8 min (24 atoms, 288 k-points) on 16 vCPUs, summing to 6.9 min.", "r²SCAN relaxation, 8 runs (spin-polarised): from 7 s (6 atoms, 432 k-points, 6 steps) to 2.0 min (24 atoms, 120 k-points, 6 steps) on 16 vCPUs, summing to 8.9 min.", "r²SCAN single point with band energies (12 atoms, 480 k-points, bands at 221 k-points, spin-polarised): 48 s on 16 vCPUs (Intel Xeon).", "r²SCAN single point with density of states (12 atoms, 135 k-points, 1,080-point k-mesh for the density of states, spin-polarised): 32 s on 16 vCPUs (Intel Xeon).", "r²SCAN+SOC single point with density of states (12 atoms, 135 k-points, 1,080-point k-mesh for the density of states): 1.8 min on 16 vCPUs (Intel Xeon).", "Together these used 5.6 vCPU-hours."]}}